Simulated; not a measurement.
{"formula": "K3PaSn2O6", "space_group": "P-3m1", "property": "electric field gradients and quadrupole couplings", "method": {"name": "r²SCAN", "program": "dft", "known_error": "In our tests on 74 crystals, 83 quadrupole couplings of various elements lay typically 10% from the measured ones, and within 25% four times in five, though small ones can be far off."}, "notes": ["The gradients are for atoms at rest. Vzz is the tensor's principal value of largest size. A coupling is the size of eQVzz/h, for the isotope's tabulated quadrupole moment Q (Stone, IAEA, INDC(NDS)-0833, 2021). A site's number counts its element's sites in the structure's order. The gradients are calculated with harder PAW data than usual, which can change the gradients at elements other than Pa by about a tenth.", "Spin–orbit coupling is left out, which can move the gradients at and beside Pa and Sn. In our tests it moved some heavy elements' by next to nothing, and Bi's in Bi₂Se₃ by over half.", "The remaining notes are on the crystal's structure and ground state.", "Few compounds of Pa have been made, so a missing competing phase is likelier than usual.", "Where empty 5f levels set the gap, that in r²SCAN can be far narrower than a hybrid functional's, and we haven't tested it against measurement."], "structure": {"cell": {"a": 6.061, "c": 7.185}, "sites": [["K", "1a", 0, 0, 0], ["K", "2d", "1/3", "2/3", 0.3545], ["Pa", "1b", 0, 0, 0.5], ["Sn", "2d", "1/3", "2/3", 0.8302], ["O", "6i", 0.1681, 0.8319, 0.6773]], "relaxed_in": "r²SCAN", "starting_structure": "a calculated one from the Alexandria database"}, "values": {"sites": {"K1": {"Vzz_1e21_V_per_m2": -2.97, "asymmetry": 0.0, "isotope": "39K", "quadrupole_coupling_size_MHz": 4.34, "highest_NQR_line_MHz": 2.17}, "K2": {"Vzz_1e21_V_per_m2": 0.32, "asymmetry": 0.0, "isotope": "39K", "quadrupole_coupling_size_MHz": 0.471, "highest_NQR_line_MHz": 0.235}, "Pa": {"Vzz_1e21_V_per_m2": -7.12, "asymmetry": 0.0, "Vzz_axis": "along c"}, "Sn": {"Vzz_1e21_V_per_m2": -26.9, "asymmetry": 0.0}, "O": {"Vzz_1e21_V_per_m2": 4.83, "asymmetry": 0.15, "isotope": "17O", "quadrupole_coupling_size_MHz": 2.99, "highest_NQR_line_MHz": 0.893}}}, "ground_state": {"method": "r²SCAN", "program": "dft", "energy_above_hull_meV_per_atom": 0, "magnetic_order": "none"}, "run_times": {"this_property": ["r²SCAN single point with electric field gradients (12 atoms, 180 k-points, 800 eV cutoff): 22 s on 4 vCPUs (AMD EPYC)."]}}